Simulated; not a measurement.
{"formula": "RaCo2(AsO4)2", "space_group": "R-3", "property": "magnetic ground state among collinear orders", "method": {"name": "r²SCAN+U (U = 2.3 eV on Co)", "program": "dft", "known_error": "On oxides and halides with a U in our tests, it told rightly whether a magnet has a net moment or is an antiferromagnet in 158 of 184, missed measured ordered moments by 0.3 μB on average, and gave an order to 10 of 11 that really have none."}, "notes": ["The moments are spins alone, and a site's is that within a sphere whose radius is about 0.4 of its atom's shortest bond.", "A label such as O2 counts that element's sites, in the structure's order.", "The values with spin–orbit coupling rest on a further run, with no atom moved and the spins started along c. All the others leave it out.", "Nearly all the compounds of Ra from which the hull is built are copies of like elements' compounds, so a missing competing phase is likelier than usual.", "In our tests on oxides, the gap in r²SCAN with a U missed measured ones by 0.5 eV on average, and was about as often too wide as too narrow."], "caution": "Some of these results are doubtful; see the notes after them.", "values": {"magnetic_order": "ferromagnetic", "kind_of_order_is_decided_in_this_method": false, "net_moment_μB_per_formula_unit": 6.0, "magnetisation_T": 0.39, "site_moments_μB": {"Co": 2.62, "O2": 0.06}, "with_spin_orbit": {"sizes_of_spin_moments_μB": {"Co": 2.62}, "net_spin_moment_μB_per_formula_unit": 5.99}, "without_it_on_the_same_k_points": {"sizes_of_spin_moments_μB": {"Co": 2.62}, "net_spin_moment_μB_per_formula_unit": 6.0}, "list_of_orders": [{"order": "spins opposed in 1/3 of the Co–Co pairs at 2.91 Å, all at 5.81 Å and all at 8.22 Å", "energy_meV_per_magnetic_atom": -0.3}, {"order": "spins opposed in 1/3 of the Co–Co pairs at 2.91 Å, all at 5.81 Å and none at 8.22 Å", "energy_meV_per_magnetic_atom": -0.3}, {"order": "parallel spins", "energy_meV_per_magnetic_atom": 0}, {"order": "spins opposed in none of the Co–Co pairs at 2.91 Å, none at 5.81 Å and all at 8.22 Å", "energy_meV_per_magnetic_atom": 0.0}, {"order": "spins opposed in all of the Co–Co pairs at 2.91 Å, all at 5.81 Å and all at 8.22 Å", "energy_meV_per_magnetic_atom": 8.6}]}, "structure": {"cell": {"a": 5.03, "c": 24.249}, "sites": [["Ra", "3a", 0, 0, 0], ["Co", "6c", 0, 0, 0.1695], ["As", "6c", 0, 0, 0.4281], ["O", "6c", 0, 0, 0.3595], ["O", "18f", 0.0049, 0.3481, 0.2168]], "relaxed_in": "r²SCAN+U (U = 2.3 eV on Co)", "starting_structure": "a guess, made by putting other elements into another crystal's structure, with its cell estimated from like compounds, by learned potentials and a fit to DFT's volumes"}, "ground_state": {"method": "r²SCAN+U", "program": "dft", "energy_above_hull_meV_per_atom": 0}, "notes_on_the_results": {"notes": ["By their coarse meshes of k-points, the list's energies can be several meV off.", "The magnetic order is undecided, since the lowest states are too close to rank with confidence. One of them has opposed spins and no net moment, and the values are for another.", "No state is clearly lower than this one, of those found from ten collinear starts. The list's distances and energies, per Co, are from rougher runs with fewer k-points, on the structure relaxed from parallel spins. With the full k-points, and relaxed only where that promised a gain, the best other state lies 0.3 meV per Co lower. That is so slight that parallel spins are shown by convention. The gap depends on the order: in r²SCAN+U and on the same k-points, another state, with opposed spins and no net moment, has a gap that is 0.16 eV wider. The list leaves out further states, from +1.4 up.", "The electrons with a U may settle in several states, and this is the lowest that a search found in this cell."]}}